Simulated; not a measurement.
{"property": "capture of carriers at a defect's level", "host": "rock-salt MgO", "formula": "MgO", "space_group": "Fm-3m", "defect": "Pt on a site of Mg", "symbol": "Pt_Mg", "level": "(-1/-2)", "series": ["Capture at the levels of Pt_Mg in rock-salt MgO", "Capture at the (-1/-2) level of Pt_Mg in rock-salt MgO, alone and with a neighbouring defect", "Capture at the (-1/-2) level of defects on a site of Mg in rock-salt MgO", "Capture at the (-1/-2) level of Pt on a cation's site, in several hosts"], "method": "Every value is calculated by DFT, and not measured, in our plane-wave PAW DFT code. Each is under its method's name: the screened hybrid HSE06; DD-r²SCAN, which is r²SCAN with a share of 1/ε∞ = 0.333 of unscreened exact exchange; the middle-range hybrid HISS; or plain r²SCAN, whose gap is too narrow. The cell has 160 sites, on r²SCAN's lattice, with one mean-value k-point and smooth cutoffs centred on 510 eV (HSE06 and HISS) and 570 eV (DD-r²SCAN and r²SCAN). Each charge's start came from a search of many sites, shapes and spins in r²SCAN and HSE06. HSE06 relaxed those starts. To find two states that a downhill path joins, one charge's structure is then given the other charge and relaxed. Each method relaxed both states at those spins, and followed each along the line through the minima, with closed shells kept unpolarised. Lower electronic states were searched for at both minima's structures, and not at the other points. The points take a looser SCF tolerance than the default, which moved a test's energy by under 0.2 meV. Where the carrier leaves its orbital on the defect, the difference of the two curves is extended as a straight line. Levels have Kumagai and Oba's correction (Phys. Rev. B 89, 195205), and count from that method's own band edges. The ions beyond the cell are added, as a second vibration that a point charge displaces, to the relaxation energies, Huang–Rhys factors, light, barriers and cross-sections. Cross-sections follow Alkauskas, Yan and Van de Walle (Phys. Rev. B 90, 075202), on each method's anharmonic curves. All take HSE06's electron–phonon coupling with the bands within 26 meV of the edge, uncorrected for the cell's charge, and a point charge's Sommerfeld factor at HSE06's harmonic mean mass. That analysis is by our own code. There is no spin–orbit coupling, dispersion term, vibrational entropy or narrowing of the gap by vibrations.", "lab_check": {"result": "This kind missed most of the marks that were set before it was compared with measurements. Only its levels passed. The figures are HSE06's, mostly for Si, Ge and GaN, and no gate oxide or silicon nitride was checked.", "levels": "Passed in HSE06 and DD-r²SCAN, and missed in the other two. 55 of 57 were found, and missed by 0.13 eV on average (10% of the gap), and by up to 0.67. DD-r²SCAN's missed by 0.13, HISS's by 0.18 and r²SCAN's by 0.28. Differences within a host missed by 0.14 eV, which is 90% of their mean size, though those over 0.2 eV had the right sign in 93% of pairs. The only three in oxides (Ga₂O₃ and ZnO) were all about 0.4 eV too shallow (34 to 71% of their depth). HSE06's gaps of GaN and AlN are 8% too narrow, and the other hybrids' 5 to 16% too wide. Oxides' gaps may be further off.", "relaxation_energies": "Missed. 20 were too large by 0.17 eV on average (53% of the measured mean), as an offset and not a factor, and the other hybrids' were larger still. In GaN about 0.07 eV of that comes from how the measured ones are defined. Changes within a host were good to 28%, and those over 0.1 eV had the right sign in 96% of pairs. Ten phonon energies were 37% too low, largely as they leave out the ions beyond the cell.", "light": "Missed. All 16 energies were too low, by 0.45 eV on average (17%; DD-r²SCAN's missed by 12% and HISS's by 11%) and by up to 1.3 in ZnO, though changes over 0.2 eV within a host all had the right sign. Ten widths in GaN were within 11% on average, but their order was unreliable.", "cross_sections": "Missed badly. 30 of 44 got a value. The 16 that release under three times their relaxation energy were off by a median factor of 10, and by up to 10⁵. The other 14 were off by a median factor of about 6,000, and by up to 10¹⁰ or more, nearly all too low, as were all 7 at attractive centres.", "barriers": "Missed. The cross-sections' own had a value for only 11, which missed by 0.02 eV on average, or as much as their size. Of the 16 classical barriers on the curves, 8 were under 0.1 eV, and the rest were 0.12 to 2.3 eV. So a high barrier or a small cross-section here doesn't show that the real capture is slow."}, "known_error": "A random sample, of 69 levels of 25 defects, was repeated in HSE06 in a cell about twice as large, at one k-point. In gaps over 2 eV the levels moved by 0.3% of the gap on average, the relaxation energies by 1.5% of their mean and the barriers by 5% of theirs. In narrower gaps those were 1.3%, 7% and 27%, the last mostly in a few cases. Cross-sections typically moved under twofold, but at worst by over 10⁵ (in Ge). By the later, fuller set of those repeats, about one in nine distances between the minima, and one in seven Huang–Rhys factors, moved by 10% or more. Searching 26 crossings in all coordinates changed their barriers by about 20% of their mean, and lowered 5 by over 0.1 eV. In a small cell, VASP's HSE06 repeated 172 sums of the two relaxation energies to 0.3% of their mean in the wider gaps, and to 0.5% in the narrower. In one more it ended in another electronic state, and was 55% higher. A barrier that rests on an extended curve is rough. Searching 47 defects again, with three times the random moves, found a state that was over 0.1 eV lower at 5 of their 154 stable charges (3%), all in oxides.", "definitions": "Q is the mass-weighted distance along the straight line from the higher charge's minimum (x = 0) to the lower's (x = 1). A charge's relaxation energy is its energy at the other's structure above its own minimum. Its phonon energy is from the cell's curvature along Q about that minimum, and its Huang–Rhys factor counts the phonons in its relaxation. A barrier on the curves is the least classical energy at which the two states meet, with the carrier at its band's edge. Tunnelling or a crossing off the line can make a real activation energy far lower, and a repulsive centre's field adds to it. Marcus's is (released − λ)²/4λ, for the mean relaxation energy λ, where the two are within twofold. A capture is inverted if it releases more than the final charge's relaxation energy. Light's energies are vertical ones, between the level and that band's edge. They're given where they lie in the gap and both charges keep the carrier on the defect, and don't show that it glows. A width is at half height, for a Gaussian. It takes one vibration along the line for all those in the cell, and so is narrower than they would give wherever soft and stiff ones both take part. A cross-section is for direct capture by many phonons alone, into one final structure, and is the coefficient over √(3kT/m), with the density-of-states mass. It leaves out capture through excited or hydrogen-like states, other vibrations, Auger capture and light, so a real one can be far larger. The carrier is taken to be in its band, though many oxides trap holes by themselves. A host's atom between the sites, with an empty site beside it, has sometimes just swung aside by about 1 Å, with its bonds whole. A small v is a vacancy.", "notes_with_values_in_HSE06_unless_they_name_another_method": ["Some of these results are doubtful; see the notes after them."], "band_gap_eV": {"HSE06": 6.54, "DD-r²SCAN": 8.62, "HISS": 7.81, "r²SCAN": 5.69}, "level_above_valence_band_eV": {"HSE06": 5.5, "DD-r²SCAN": 6.69, "HISS": 6.33, "r²SCAN": 4.69}, "distance_between_the_minima_u½Å": {"HSE06": 12.39, "DD-r²SCAN": 12.78, "HISS": 12.59, "r²SCAN": 12.39}, "longest_move_of_an_atom_Å": {"HSE06": 0.83, "DD-r²SCAN": 0.85, "HISS": 0.84, "r²SCAN": 0.83}, "part_of_each_relaxation_energy_from_ions_beyond_the_cell_eV": 0.42, "states": [{"charge": -1, "net_spin_μB": 1, "relaxation_energy_eV": {"HSE06": 2.38, "DD-r²SCAN": 2.51, "HISS": 2.54, "r²SCAN": 2.26}, "phonon_energy_meV": {"HSE06": 16, "DD-r²SCAN": 16, "HISS": 16, "r²SCAN": 16}, "Huang_Rhys_factor": {"HSE06": 130.0, "DD-r²SCAN": 130.0, "HISS": 130.0, "r²SCAN": 120.0}}, {"charge": -2, "net_spin_μB": 0, "structure_in_HSE06": "One Pt lies 0.88 Å from a 6-fold site of Mg, with 4 O at 2.02 to 2.56 Å and 5 Mg at 2.34 to 2.60 Å.", "relaxation_energy_eV": {"HSE06": 1.98, "DD-r²SCAN": 2.23, "HISS": 2.17, "r²SCAN": 1.95}, "phonon_energy_meV": {"HSE06": 18, "DD-r²SCAN": 19, "HISS": 19, "r²SCAN": 18}, "Huang_Rhys_factor": {"HSE06": 91.0, "DD-r²SCAN": 100.0, "HISS": 99.0, "r²SCAN": 88.0}}], "electron_capture": {"reaction": "Pt_Mg(-1) + e⁻ → Pt_Mg(-2)", "centre": "repulsive", "energy_released_eV": {"HSE06": 1.04, "DD-r²SCAN": 1.94, "HISS": 1.48, "r²SCAN": 1.0}, "barrier_on_the_curves_eV": {"DD-r²SCAN": 0.04}, "Marcus's_barrier_eV": {"HSE06": 0.15, "DD-r²SCAN": 0.02, "HISS": 0.08, "r²SCAN": 0.14}, "absorbed_light_that_frees_the_carrier_eV": {"HSE06": 3.42, "DD-r²SCAN": 4.45, "HISS": 4.03, "r²SCAN": 3.26}, "doubts_on_the_cross_section": "In HISS the curves cross close to the minimum at which the coupling was taken, where a coupling that is linear in the move vanishes, so the cross-section may be off tenfold or more, mostly by being too small.", "direct_multiphonon_cross_section_at_300_K_cm²": {"HSE06": 4.7e-24, "HISS": 7.7e-22, "r²SCAN": "under 1e-24"}, "its_range_among_the_hybrids_in_decades": 2.2, "in_HSE06": {"coupling_eV_per_u½Å": 0.0034, "coupling_taken_at": "Pt_Mg(-1)", "Sommerfeld_factor_at_300_K": 0.011, "coefficient_at_300_K_cm³_per_s": 9.2e-17, "cross_section_cm²": {"150 K": "under 1e-24", "450 K": 3.9e-22}, "its_activation_energy_near_300_K_eV": 0.33}}, "hole_capture": {"reaction": "Pt_Mg(-2) + h⁺ → Pt_Mg(-1)", "centre": "attractive", "energy_released_eV": {"HSE06": 5.5, "DD-r²SCAN": 6.69, "HISS": 6.33, "r²SCAN": 4.69}, "barrier_rests_on_an_extended_curve_in": "HSE06, HISS and r²SCAN", "barrier_on_the_curves_eV": {"DD-r²SCAN": "over 2.5", "HISS": "over 2.5"}, "Marcus's_barrier_eV": {"HSE06": 1.26, "DD-r²SCAN": 1.97, "HISS": 1.67, "r²SCAN": 0.79}, "emitted_light_eV": {"HSE06": 3.12, "DD-r²SCAN": 4.17, "HISS": 3.78, "r²SCAN": 2.43}, "its_width_at_0_K_eV": {"DD-r²SCAN": 0.51, "r²SCAN": 0.51}, "doubts_on_the_cross_section": "An attractive centre often captures much faster through its hydrogen-like states.", "direct_multiphonon_cross_section_at_300_K_cm²": {"HSE06": "under 1e-24", "DD-r²SCAN": "under 1e-24", "HISS": "under 1e-24", "r²SCAN": 1.4e-24}, "in_HSE06": {"coupling_eV_per_u½Å": 0.016, "coupling_taken_at": "Pt_Mg(-1)", "Sommerfeld_factor_at_300_K": 31.0}}, "agreement_between_methods": {"the_level_lies": {"in the gap's upper half": "HSE06, DD-r²SCAN, HISS and r²SCAN"}, "the_lower_barrier_on_the_curves_is": {"the electron's": "HSE06, DD-r²SCAN, HISS and r²SCAN"}, "the_electron's_capture_is": {"not inverted": "HSE06, DD-r²SCAN, HISS and r²SCAN"}, "the_hole's_capture_is": {"inverted": "HSE06, DD-r²SCAN, HISS and r²SCAN"}, "range_of_λ_among_the_hybrids_as_percent_of_its_mean": 8}, "atoms_in_HSE06": {"orbital_that_takes_the_carrier": "By Löwdin's projections at x = 0.43 and one k-point, which can make like atoms differ, it has 71% on Pt1 (mostly d), 8% on O1 (mostly p), 8% on O2 (mostly p) and 5% on O3 (mostly p), and 0% on the half of the atoms that is furthest from the defect.", "bonds_and_near_distances_that_change_most_Å_from_-1_to_-2": ["O4–Pt1 2.245 → 2.971", "Mg1–Pt1 2.952 → 2.343", "Mg1–O5 2.078 → 2.617", "O6–Pt1 2.456 → 2.972", "Mg1–O3 2.132 → 2.622", "O5–Pt1 2.456 → 2.020"], "columns": "atom | place at x = 0, in Å from the defect's middle | move to x = 1, in Å | moments at x = 0 and 1, in μB | Bader charges likewise", "nearest_atoms": ["Pt1 | 0.00 0.00 0.00 | 0.58 -0.59 0.00 | 0.73 0.00 | 0.24 -0.41", "O1 | 0.00 0.00 2.24 | -0.10 0.09 0.12 | 0.07 0.00 | -1.61 -1.69", "O2 | 0.00 0.00 -2.24 | -0.09 0.09 -0.13 | 0.07 0.00 | -1.61 -1.69", "O3 | 2.25 0.00 0.00 | 0.12 0.38 0.00 | 0.07 0.00 | -1.61 -1.53", "O4 | -2.25 0.00 0.00 | -0.07 0.05 0.00 | 0.07 0.00 | -1.61 -1.72", "Mg1 | 2.05 -2.12 0.00 | 0.19 -0.12 0.00 | 0.00 0.00 | 1.74 1.70"]}, "curves_in_HSE06": {"columns": "x | Q in u½Å | the cell's energy in eV above its own minimum, of Pt_Mg(-1) | of Pt_Mg(-2). Brackets mark a point that the curve leaves out, as one charge's electrons are changing their state there or before it, and a dash one that wasn't obtained.", "points": ["-0.61 | -7.55 | 2.626 | 3.750", "-0.47 | -5.80 | 1.428 | 2.799", "-0.33 | -4.03 | 0.631 | 2.186", "-0.19 | -2.32 | 0.190 | 1.828", "0.00 | 0.00 | 0.000 | 1.559", "0.14 | 1.77 | 0.087 | 1.421", "0.29 | 3.54 | 0.305 | 1.269", "0.43 | 5.31 | 0.593 | 1.041", "0.57 | 7.08 | 0.896 | 0.729", "0.71 | 8.85 | 1.192 | 0.389", "0.86 | 10.62 | 1.522 | 0.112", "1.00 | 12.39 | (1.958) | 0.000", "1.16 | 14.43 | (2.644) | 0.186", "1.29 | 16.00 | (3.394) | 0.623", "1.43 | 17.66 | (4.461) | 1.423", "1.56 | 19.33 | (5.869) | 2.623"]}, "host_crystal": {"primitive_cell_Å": ["2.1019 -2.1019 0.0000", "-2.1019 0.0000 -2.1019", "2.1019 2.1019 0.0000"], "supercell_matrix": [[1, 4, 5], [-1, -2, 3], [3, -2, -1]], "nearest_image_Å": 12.6, "means_over_directions_in_r²SCAN": {"optical_permittivity": 3.01, "static_permittivity": 9.8, "mean_longitudinal_optical_phonon_meV": 89}, "masses_of_one_band_and_valley_in_HSE06": {"electron": {"density_of_states": 0.36, "harmonic_mean": 0.36}, "hole": {"density_of_states": 2.3, "harmonic_mean": 0.86}}}, "notes_on_the_results": {"notes_with_values_in_HSE06_unless_they_name_another_method": ["In HSE06 and HISS the carrier changes its orbital on the defect between the minima. The curves keep to one orbital, so barriers beyond that change are less sure.", "In HSE06, DD-r²SCAN, HISS and r²SCAN an atom moves by over 0.6 Å, so one straight vibration describes the change only roughly."]}, "run_times": ["HSE06 relaxation and search for lower electronic states in our DFT code, 3 runs (160 atoms): 18 to 43 s each on one H100.", "HSE06 in our DFT code: both charges' relaxations, the points of both curves, and the searches for lower electronic states (160 atoms): 255 s on one H100.", "HSE06 relaxation of the perfect supercell, and band edges in the primitive cell, in our DFT code (160 atoms): 14 s on one H200.", "HSE06 electron–phonon couplings with the band edges in our DFT code (160 atoms): 113 s on one H100.", "DD-r²SCAN in our DFT code: both charges' relaxations, the points of both curves, and the searches for lower electronic states (160 atoms): 378 s on one H100.", "DD-r²SCAN relaxation of the perfect supercell, and band edges in the primitive cell, in our DFT code (160 atoms): 14 s on one H100.", "HISS in our DFT code: both charges' relaxations, the points of both curves, and the searches for lower electronic states (160 atoms): 327 s on one H100.", "HISS relaxation of the perfect supercell, and band edges in the primitive cell, in our DFT code (160 atoms): 35 s on one H200.", "r²SCAN in our DFT code: both charges' relaxations, the points of both curves, and the searches for lower electronic states (160 atoms): 974 s on 32 vCPUs (AMD EPYC 9755).", "r²SCAN relaxation of the perfect supercell, and band edges in the primitive cell, in our DFT code (160 atoms): 18 s on 32 vCPUs (AMD EPYC 9755)."]}